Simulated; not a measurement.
{"formula": "CsCr2ThO8", "space_group": "P-1", "property": "Bader charges", "method": {"name": "r²SCAN+U (U = 1 eV on Cr), with Bader's analysis of the density", "program": "our DFT code", "known_error": "In our tests on over 100 crystals, our DFT code's and VASP's mean charges of an element differed by 0.01 e in the median, and by about 0.3 e at most, in perchlorates, where our DFT code's match a calculation with all the electrons."}, "notes": ["Sites are numbered by element in the order of the structure's list, and are given only where an element's atoms differ by 0.05 e or more.", "A Bader charge is not an oxidation state: in a salt it's usually smaller, and in an alloy it also counts how the atoms share the space.", "Our own script averages the atoms' charges, and gives any maximum of the density on a bond between two like atoms of a non-metal or metalloid to those atoms.", "The values leave out spin–orbit coupling.", "The remaining notes are on the crystal's structure and ground state.", "r²SCAN+U can choose the wrong magnetic order, or give one to a crystal that really has none.", "With a U, an order of the d orbitals can distort a crystal far more than it really does."], "structure": {"cell": {"a": 5.894, "b": 10.138, "c": 10.21, "alpha": 119.44, "beta": 106.72, "gamma": 90.44}, "sites": [["Cs", "1a", 0, 0, 0], ["Cs", "1e", 0.5, 0.5, 0], ["Cr", "2i", 0.1233, 0.4608, 0.2523], ["Cr", "2i", 0.3655, 0.0334, 0.7327], ["Th", "2i", 0.2561, 0.265, 0.5031], ["O", "2i", 0.0395, 0.3576, 0.0617], ["O", "2i", 0.0646, 0.4209, 0.6681], ["O", "2i", 0.0992, 0.9264, 0.6675], ["O", "2i", 0.1626, 0.3364, 0.3261], ["O", "2i", 0.3375, 0.1569, 0.6697], ["O", "2i", 0.4067, 0.571, 0.3275], ["O", "2i", 0.4409, 0.0777, 0.3345], ["O", "2i", 0.4628, 0.1259, 0.9226]], "relaxed_in": "r²SCAN+U (U = 1 eV on Cr)", "starting_structure": "a calculated one from the Alexandria database"}, "values": {"mean_charges_e": {"Cs": 0.92, "Cr": 2.17, "Th": 2.86, "O": -1.02}, "charges_of_unlike_sites_e": {"Cr1": 2.13, "Cr2": 2.22, "O1": -0.86, "O2": -1.13, "O3": -1.02, "O4": -1.16, "O5": -1.01, "O6": -1.15, "O7": -1.02, "O8": -0.78}, "mean_basin_volumes_Å3": {"Cs": 36.9, "Cr": 7.7, "Th": 19.1, "O": 19.2}}, "ground_state": {"method": "r²SCAN+U", "program": "our DFT code", "energy_above_hull_meV_per_atom": 82, "magnetic_order": "antiferromagnetic"}, "notes_on_the_results": {"notes": ["The basins leave out 10% of the cell, where the density is under 0.001 electrons per bohr³.", "The remaining notes are on the crystal's structure and ground state.", "The crystal's relaxation began in space group P-3m1 with 12 atoms in the primitive cell, and didn't keep that symmetry.", "Against the structure on which the magnetic orders were first compared, the lowest one's relaxation shifts atoms by up to 0.17 Å.", "In our tests on oxides of tetravalent or pentavalent Cr, so narrow a gap in r²SCAN with a U was typically a quarter of HSE06's. So it may be several times too narrow, though the only one that we could set against measurement was too wide."]}, "run_times": {"this_property": ["Our DFT code, r²SCAN+U single point with Bader charges (48 atoms, 128 k-points, spin-polarised): 24 min on 32 vCPUs (Intel Xeon)."]}}